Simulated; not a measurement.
{"formula": "Al2O3", "space_group": "R-3c", "property": "Seebeck coefficient against doping and temperature", "of": {"carriers": "holes"}, "method": {"name": "Boltzmann equation at a constant relaxation time, on HSE06's bands with spin–orbit coupling, as our own script fitted them to its levels and r²SCAN's", "program": "The DFT code and BoltzTraP2 26.3.1", "known_error": "In our only tests with gaps over 1 eV in r²SCAN, on three oxides and TiCoSb, whose gaps reach 2.2 eV, it fell short of all 14 measured coefficients, typically by a third."}, "notes": ["BoltzTraP2 interpolated the bands from 121 k-points that symmetry leaves distinct, and misses further points near the edges by about 1 meV.", "Each mass is that of one parabolic band with as many holes and the same conductivity or Seebeck coefficient.", "The values without an axis are for grains of all orientations side by side.", "While one sign of carrier conducts, the coefficient depends on how the relaxation time changes with energy, and not on its length. The second set of values has scattering in proportion to the density of states, which in doped crystals missed measurements by more, nearly always falling short, and sometimes had the wrong sign.", "Doping only moves the Fermi level in the static crystal's bands, which is crude at 10²¹ per cm³. Phonon drag and polarons are left out, and whether the crystal can be so doped or so heated isn't calculated.", "The remaining notes are on the crystal's structure and ground state.", "The gap in r²SCAN is typically 20 to 30% too narrow, by our tests."], "caution": "Some of these results are doubtful; see the notes after them.", "values": {"net_doping_per_cm3": [1e+18, 1e+19, 1e+20, 1e+21], "seebeck_coefficient_microvolt_per_K": {"300 K": [728, 530, 340, 172], "600 K": [831, 633, 435, 242], "900 K": [876, 678, 479, 283]}, "seebeck_coefficient_with_scattering_by_density_of_states_microvolt_per_K": {"300 K": [600, 403, 220, 121], "600 K": [753, 555, 360, 186], "900 K": [815, 617, 420, 229]}, "seebeck_coefficient_by_axis_microvolt_per_K": {"a": {"300 K": [757, 559, 363, 177], "600 K": [835, 637, 439, 242], "900 K": [876, 678, 480, 282]}, "c": {"300 K": [702, 505, 318, 167], "600 K": [826, 628, 431, 241], "900 K": [876, 677, 479, 284]}}, "conductivity_over_relaxation_time_1e18_per_ohm_m_s": {"300 K": [0.0085, 0.085, 0.83, 8.2], "600 K": [0.0084, 0.084, 0.84, 8.4], "900 K": [0.008, 0.08, 0.8, 7.9]}, "conductivity_over_relaxation_time_by_axis_1e18_per_ohm_m_s": {"a": {"300 K": [0.0059, 0.06, 0.6, 6.5], "600 K": [0.0066, 0.066, 0.66, 6.7], "900 K": [0.0063, 0.063, 0.63, 6.3]}, "c": {"300 K": [0.014, 0.14, 1.3, 11], "600 K": [0.012, 0.12, 1.2, 12], "900 K": [0.011, 0.11, 1.1, 11]}}, "fermi_level_below_the_valence_band_top_eV": {"300 K": [-0.14, -0.08, -0.02, 0.06], "600 K": [-0.35, -0.23, -0.11, 0.02], "900 K": [-0.59, -0.41, -0.23, -0.04]}, "conductivity_mass_in_electron_masses": {"300 K": [3.3, 3.3, 3.4, 3.4], "600 K": [3.4, 3.4, 3.4, 3.4], "900 K": [3.5, 3.5, 3.5, 3.6]}, "seebeck_mass_in_electron_masses": {"300 K": [6.1, 6.2, 6.5, 7.5], "600 K": [6.8, 6.8, 6.8, 6.8], "900 K": [6.4, 6.4, 6.4, 6.4]}, "highest_power_factor_over_relaxation_time_1e10_W_per_m_K2_s": {"300 K": 24, "600 K": 49, "900 K": 63}, "doping_at_that_power_factor_per_cm3": {"300 K": 1e+21, "600 K": 1e+21, "900 K": 1e+21}, "seebeck_coefficient_at_that_power_factor_microvolt_per_K": {"300 K": 172, "600 K": 242, "900 K": 283}, "gap_of_these_bands_eV": 8.1}, "structure": {"cell": {"a": 4.759, "c": 12.995}, "sites": [["Al", "12c", 0, 0, 0.1481], ["O", "18e", 0.3064, 0, 0.25]], "relaxed_in": "r²SCAN", "starting_structure": "a measured one from the Crystallography Open Database"}, "ground_state": {"method": "r²SCAN", "program": "dft", "energy_above_hull_meV_per_atom": 0, "magnetic_order": "none"}, "notes_on_the_results": {"notes": ["The bands are r²SCAN's, corrected by a fit to HSE06's own levels at 61 k-points. Near the edges the fit misses a point that is left out of it by about 1 meV, on average.", "The bands have a gap of 8.10 eV, against a gap of 7.13 eV in r²SCAN with spin–orbit coupling.", "Within 0.3 eV of their top, the valence bands have maxima at Γ (one valley), at Γ (one valley, 0.04 eV lower) and at Γ (one valley, 0.07 eV lower).", "The highest power factor is sought among the dopings of 10¹⁷ to 10²¹ per cm³ that give the coefficient the carriers' own sign, and leave the Fermi level within 0.5 eV of the gap. At 300, 600 and 900 K it is still rising at one of those limits."]}, "run_times": {"this_property": ["r²SCAN+SOC single point with band energies, 2 runs (10 atoms, 100 k-points): 7 s (bands at 68 k-points) and 10 s (bands at 55 k-points) on 16 vCPUs (AMD EPYC).", "r²SCAN+SOC single point with band energies, 2 runs (10 atoms, 100 k-points): 20 s (bands at 13 k-points) and 24 s (bands at 22 k-points) on 4 vCPUs (Intel Xeon).", "Gaussian-process model of a hybrid's correction to the bands, 3 runs: 2 s each on 4 vCPUs (AMD EPYC), summing to 6 s.", "HSE06+SOC single point with band energies, 2 runs (10 atoms, 4×4×4 k-mesh, light settings): 3.1 min (bands at 20 k-points) and 4.5 min (bands at 28 k-points) on 16 vCPUs (AMD EPYC).", "BoltzTraP2, band interpolation and Boltzmann transport (10 atoms, 6 bands, 121 irreducible k-points): 9 s on 4 vCPUs (AMD EPYC).", "BoltzTraP2, band interpolation and search for valleys (10 atoms, 6 bands, 121 irreducible k-points): 4 s on 4 vCPUs (AMD EPYC).", "Together these used 2.2 vCPU-hours."]}}